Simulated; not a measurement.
{"formula": "Ba2InNbO6", "space_group": "Fm-3m", "property": "point defect", "of": {"defect": "Tb on In's site"}, "method": {"name": "r²SCAN supercell at one k-point, searched from several starting structures in PBEsol, corrected for its size, and set against HSE06's band edges, with the 4f electrons of Tb held in the core, as many as Tb³⁺ has", "program": "VASP 6.6.1, with our DFT code for the band edges and the permittivity, and pydefect 0.10.1 for the correction", "known_error": "This sort of defect wasn't checked systematically, but donors' levels deeper than 0.1 eV were 0.4 eV from measured ones on average, and anion vacancies' 0.6 eV; any level at which the 4f shell of Tb gains or loses an electron is missing, and so is any charge that needs one; formation energies were 0.5 eV off for Schottky and Frenkel pairs, nearly all in halides, and a like calculation of neutral oxygen vacancies was 0.8 eV off."}, "notes": ["The competing phases have Tb only as trivalent, so a real phase with another valence could raise the defect's least cost.", "The 4f electrons of Tb are held in the core, so any band edge, level or trapping that they would bring is left out.", "O₂ is taken as no richer than at 1000 K and 1 bar, and all else is at 0 K.", "The remaining notes are on the crystal's structure and ground state.", "In a wide-gap oxide of Ti, V, Nb, Ta, Mo or W, the gap in r²SCAN is typically 0 to 15% below the measured edge of absorption, by our tests."], "caution": "Some of these results are doubtful; see the notes after them.", "values": {"host_band_gap_eV": 5.12, "stable_charges": [0], "further_charges_may_be_stable": true, "transition_levels": [], "formation_energy_with_fermi_level_at_valence_band_top_eV": {"0": 0.25, "-2": 10.56}, "formation_energy_with_fermi_level_in_mid_gap_eV": 0.25, "growth_for_these_energies": {"favours_the_defect": "most", "chemical_potentials_from_elements_at_0_K_eV": {"Tb": -8.03, "In": -3.18}, "in_equilibrium_with": ["solid Ba₂TbNbO₆ from the Materials Project"]}}, "structure": {"cell": {"a": 8.307}, "sites": [["Ba", "8c", 0.25, 0.25, 0.25], ["In", "4a", 0, 0, 0], ["Nb", "4b", 0.5, 0.5, 0.5], ["O", "24e", 0.2603, 0, 0]], "relaxed_in": "r²SCAN", "starting_structure": "a calculated one from the Materials Project"}, "ground_state": {"method": "r²SCAN", "program": "our DFT code", "energy_above_hull_meV_per_atom": 0, "magnetic_order": "none"}, "notes_on_the_results": {"notes": ["Charges from +4 to −2 were calculated, in a supercell of 60 atoms whose images lie 10.2 Å apart. There, at one mean-value k-point, away from Γ, VASP relaxed 21 defect structures with PBEsol, and then, with r²SCAN, the best at each charge that the defect held. A relaxation stops, often at its first step in the second functional, once it is predicted to gain under 4 meV more in the first or 8 meV in the second, and that gain is counted. One that runs out of steps may have up to 50 meV left. The size correction (after Kumagai and Oba) uses a static permittivity of 29.", "Aligned by the mean electrostatic potential, HSE06's valence-band top lies 0.76 eV below r²SCAN's, and its conduction-band bottom 0.37 eV above r²SCAN's, whose gap is 4.00 eV with the supercell's settings. Unless it is said below, a deep level stays put while those edges move, so its depth changes by that edge's shift.", "The charges' crossing (+2/0) lies 0.29 eV above the valence-band top. No negative state was found to be stable in the gap (though the crossing (0/−2) lies only 0.03 eV inside the conduction band).", "At a charge of 0, it has 6 O at 2.22 Å, where In had 6 O at 2.16 Å. At a charge of +2, it has 6 O at 2.12 to 2.26 Å, where In had 6 O at 2.16 Å, and one O atom has moved 1.5 Å off its site, and two O have formed a bond of 1.51 Å. At a charge of +1 the defect has the localised hole. It is shared by two O, which close from 2.80 to 2.47 Å and hold 57% and 24% of its orbital.", "The following capture's numbers are only for information, and aren't settled, since the energy of one of its two charges isn't. At a charge of +1 the defect can capture an electron from the conduction-band bottom, which frees 4.62 eV. The atoms then move, by 3.5 amu^½ Å in mass-weighted distance, and give 1.13 eV to phonons, so the emission peaks at 3.49 eV. Of that relaxation, 0.36 eV is the correction for the cell's size, mostly for the ions' polarisation beyond it. The motion and its forces are only those within the cell. By the forces that set off that motion, the phonons' mean energy is 51 meV, and so the Huang–Rhys factor is 22. That makes the band 0.57 eV wide at half its height in the cold, and 0.65 eV at 300 K. The two states' parabolas cross 2.7 eV up, which is the classical barrier to capture without light. Any error in HSE06's gap passes into these energies.", "A hole traps itself beside it by 0.50 eV, and in the perfect crystal by 0.41 eV, so the defect hardly binds it, and the energy and levels at a charge of +1 aren't counted. Whether a charge more positive than 0 is stable isn't known, since that turns on an energy that this method can't give.", "These numbers aren't settled, and are only for information. With the Fermi level at the valence-band top, the formation energy came out at −0.33 eV at a charge of +2 and −0.25 eV at +1. A localised carrier's energy is from an orbital of the distorted cell without it, and moves with its band edge from r²SCAN to HSE06. Counted from the valence-band top, the runs put the level (+2/+1) at 0.08 eV and the level (+1/0) at 0.50 eV.", "At a charge of −2, where it isn't stable, the last carriers may be the band's own, which only so small a cell holds near the defect. An electron that might trap itself beside it wasn't sought. This Tb has no valence electron left to give once the defect's charge is 0, so at +2 the further holes are on the host's atoms. Only the nearest neighbours are listed, so longer bonds may be left out. In such a compound of Nb, HSE06's gap may be too wide as well as too narrow, and the levels' depths err with it. The edges' error also passes into the formation energies of charged states, and of those with a shallow or localised carrier."]}, "run_times": {"this_property": ["Our DFT code, r²SCAN single point (10 atoms, 4×4×4 k-mesh): 7 s on 4 vCPUs (AMD EPYC).", "Our DFT code, HSE06 single point (10 atoms, 4×4×4 k-mesh): 28 s on 16 vCPUs (AMD EPYC).", "Our DFT code, r²SCAN single point with band energies (10 atoms, 5×5×5 k-mesh, bands at 4 k-points): 13 s on 4 vCPUs (AMD EPYC).", "Our DFT code, r²SCAN DFPT Γ-point phonons, permittivity and Born charges with their ground state (10 atoms, 4×4×4 k-mesh, further k-points of its own for the field's response): 39 s on 4 vCPUs (AMD EPYC).", "pydefect, finite-size charge corrections, 22 runs: 2 s each on 4 vCPUs (AMD EPYC), summing to 44 s.", "Its runs, timed or not, include those on the perfect crystal, and any on an element, but not those behind its hull of competing phases."]}}